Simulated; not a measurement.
{"formula": "SrBi2Nb2O9", "space_group": "Cmc2_1", "property": "the optical frequencies, with the atoms that move in each", "method": {"name": "lattice dynamics at Γ, starting from the crystal as relaxed in HSEsol", "program": "our DFT code", "run_in": "HSEsol", "as_run": ["Our DFT code calculated the vibrations at Γ by perturbation theory in HSEsol, for the relaxed crystal. The force constants come from a coarser k-mesh than usual, and are corrected by the change that r²SCAN shows between the two."], "in_general": "The harmonic frequencies at the zone centre of the primitive cell are calculated in the ground state's own method and magnetic order, for a metal or an insulator. They leave out the longitudinal shift, anharmonicity and the rest of the zone, so they can't show that a crystal is stable. Against 15 or more crystals' measurements, r²SCAN's and HSE06's highest frequency was typically 2 or 3% off, more if soft. Our DFT code gives the force constants, or VASP the forces on displaced atoms, from which our own scripts take them. The scripts impose the crystal's symmetry and the acoustic sum rule, and find the modes."}, "notes": ["Our DFT code calculated the vibrations at Γ by perturbation theory in HSEsol, for the relaxed crystal. The force constants come from a coarser k-mesh than usual, and are corrected by the change that r²SCAN shows between the two."], "structure": {"cell": {"a": 24.762, "b": 5.509, "c": 5.526}, "sites": [["Sr", "4a", 0, 0.2504, 0], ["Bi", "8b", 0.1997, 0.2187, 0.0797], ["Nb", "8b", 0.0834, 0.2498, 0.4959], ["O", "4a", 0, 0.2967, 0.4661], ["O", "8b", 0.0673, 0.017, 0.7386], ["O", "8b", 0.0845, 0.4761, 0.2015], ["O", "8b", 0.1566, 0.1818, 0.4634], ["O", "8b", 0.2504, 0.4783, 0.285]], "relaxed_in": "HSEsol", "starting_structure": "a calculated one from the Materials Project"}, "values": {"lowest_optical_vibration_at_Γ_in_cm⁻¹": 41, "highest_vibration_at_Γ_without_the_longitudinal_shift_in_cm⁻¹": 922}, "notes_on_the_results": {"notes": ["Optical vibrations at Γ in cm⁻¹, each with the element that has the largest share of its kinetic energy: 41 (54% Bi), 45 (50% Bi), 51 (87% Bi), 51 (57% Bi), 75 (80% Bi), 79 (68% Bi), 82 (86% Bi), 83 (97% Bi), 96 (65% O), 100 (62% O), 104 (47% Bi), 110 (50% Bi), 123 (58% Bi), 127 (49% Nb), 131 (47% O), 139 (84% Sr), 142 (49% Sr), 145 (74% Bi), 148 (56% O), 155 (59% Sr), 157 (58% Nb), 157 (85% Bi), 161 (76% O), 166 (59% Sr), 171 (44% Sr), 184 (57% Sr), 184 (46% Nb), 207 (72% O), 207 (70% O), 215 (64% O), 225 (71% O), 228 (72% O), 231 (87% O), 235 (70% O), 237 (85% O), 250 (91% O), 252 (91% O), 256 (85% O), 266 (90% O), 271 (96% O), 278 (83% O), 279 (53% Nb), 280 (89% O), 310 (97% O), 313 (98% O), 316 (93% O), 326 (60% Nb), 334 (97% O), 340 (53% O), 342 (60% O), 346 (72% Nb), 365 (85% O), 368 (98% O), 374 (54% Nb), 375 (98% O), 423 (98% O), 431 (100% O), 434 (93% O), 438 (89% O), 445 (91% O), 453 (99% O), 454 (97% O), 460 (88% O), 465 (89% O), 470 (97% O), 504 (99% O), 532 (96% O), 560 (98% O), 571 (96% O), 580 (98% O), 581 (99% O), 599 (98% O), 635 (89% O), 644 (86% O), 649 (89% O), 651 (87% O), 653 (90% O), 765 (97% O), 814 (86% O), 921 (99% O), 922 (99% O). In a polar crystal these are the transverse frequencies.", "Each element's frequency in cm⁻¹, if one of its atoms moved in every primitive cell, all in step, with the other atoms held, as a root mean square over sites and directions: Sr 157, Bi 125, Nb 299 and O 444. The root mean square of all the frequencies at Γ, with the three acoustic ones as zero, is 379 cm⁻¹."]}, "run_times": {"this_calculation": ["Our DFT code, HSEsol DFPT Γ-point phonons with their ground state (28 atoms, 15 k-points): 52 min on 32 vCPUs (AMD EPYC).", "Our DFT code, r²SCAN DFPT Γ-point phonons with their ground state, 2 runs (28 atoms): 1.7 min (15 k-points) and 5.1 min (48 k-points) on 16 vCPUs (Intel Xeon).", "Together these used 29 vCPU-hours."]}}